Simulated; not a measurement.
{"formula": "BaCuBS3", "space_group": "C2/m", "property": "elastic stiffness", "method": {"name": "r²SCAN, from the stresses under strains of about 1% with the atoms relaxed, at 0 K", "program": "dft", "known_error": "In our tests of r²SCAN on semiconductors and insulators without moments, the bulk modulus was typically 6% from the measured one (167 crystals), and the shear modulus 4%, mostly too high (57)."}, "notes": ["The constants are the independent ones, in Voigt's notation, with x along a and y in the plane of a and b.", "The first three moduli are a polycrystal's, as Hill's means of Reuss's and Voigt's bounds, and they give the sound speeds and the Debye temperature. The hydrostatic bulk modulus is a single crystal's, in the limit of zero pressure. The minimum conductivity is Cahill's estimate of what vibrations alone would carry in the same solid fully disordered, at high temperature, and isn't the crystal's.", "An elastically stable crystal can still have unstable vibrations.", "The remaining notes are on the crystal's structure and ground state.", "r²SCAN puts Cu's and Ag's filled d levels too high, so such a compound's gap is typically 0.6 to 1.1 eV too narrow, and can close."], "caution": "Some of these results are doubtful; see the notes after them.", "values": {"bulk_modulus_GPa": 33.5, "shear_modulus_GPa": 12.4, "young_modulus_GPa": 33.0, "poisson_ratio": 0.34, "elastically_stable": true, "elastic_constants_GPa": {"C11": 57.1, "C12": 19.6, "C13": 11.1, "C22": 102, "C23": 18.8, "C33": 69.3, "C44": 2.6, "C55": 7.0, "C66": 18.6, "C15": -3.3, "C25": 0.0, "C35": -8.1, "C46": -1.0}, "density_g_per_cm3": 3.86, "hydrostatic_bulk_modulus_GPa": 30.6, "bulk_modulus_bounds_GPa": [30.6, 36.4], "shear_modulus_bounds_GPa": [7.2, 17.6], "universal_anisotropy_index": 7.4, "bulk_over_shear_modulus": 2.71, "young_moduli_along_x_y_z_GPa": [51.5, 90.5, 56.2], "linear_compressibilities_along_x_y_z_per_TPa": [14.6, 4.51, 13.5], "longitudinal_sound_speed_km_per_s": 3.6, "transverse_sound_speed_km_per_s": 1.79, "mean_sound_speed_km_per_s": 2.01, "debye_temperature_K": 213, "minimum_lattice_thermal_conductivity_W_per_m_K": 0.51}, "structure": {"cell": {"a": 11.604, "b": 6.554, "c": 7.666, "beta": 114.52}, "sites": [["Ba", "4i", 0.199, 0, 0.7163], ["Cu", "4g", 0, 0.2028, 0], ["B", "4i", 0.4609, 0, 0.2524], ["S", "4i", 0.2924, 0, 0.1748], ["S", "8j", 0.0528, 0.2594, 0.2999]], "relaxed_in": "r²SCAN", "starting_structure": "a calculated one from the Alexandria database"}, "ground_state": {"method": "r²SCAN", "program": "dft", "energy_above_hull_meV_per_atom": 44, "magnetic_order": "none"}, "notes_on_the_results": {"notes": ["The crystal is so anisotropic that its polycrystal's shear modulus, and what follows from that, is only a rough guide."]}, "run_times": {"this_property": ["r²SCAN relaxation in a fixed cell for the elastic constants, 9 runs (12 atoms, 72 k-points): from 10 s (4 steps) to 19 s (7 steps) on 16 vCPUs (AMD EPYC), summing to 2.2 min."]}}